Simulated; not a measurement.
{"formula": "Sr2NCl", "space_group": "R-3m", "property": "Seebeck coefficient against doping and temperature", "of": {"carriers": "electrons"}, "method": {"name": "Boltzmann equation at a constant relaxation time, on r²SCAN's bands with spin–orbit coupling", "program": "The DFT code and BoltzTraP2 26.3.1", "known_error": "In our only tests with gaps over 1 eV in r²SCAN, on three oxides and TiCoSb, whose gaps reach 2.2 eV, it fell short of all 14 measured coefficients, typically by a third."}, "notes": ["BoltzTraP2 interpolated the bands from 139 k-points that symmetry leaves distinct, and misses further points near the edges by about 1 meV.", "Each mass is that of one parabolic band with as many electrons and the same conductivity or Seebeck coefficient.", "The values without an axis are for grains of all orientations side by side.", "While one sign of carrier conducts, the coefficient depends on how the relaxation time changes with energy, and not on its length. The second set of values has scattering in proportion to the density of states, which in doped crystals missed measurements by more, nearly always falling short, and sometimes had the wrong sign.", "The highest power factor is sought among the dopings of 10¹⁷ to 10²¹ per cm³ that give the coefficient the carriers' own sign, and leave the Fermi level within 0.5 eV of the gap.", "Doping only moves the Fermi level in the static crystal's bands, which is crude at 10²¹ per cm³. Phonon drag and polarons are left out, and whether the crystal can be so doped or so heated isn't calculated.", "The remaining notes are on the crystal's structure and ground state.", "The gap in r²SCAN is typically 20 to 30% too narrow, by our tests."], "values": {"net_doping_per_cm3": [1e+18, 1e+19, 1e+20, 1e+21], "seebeck_coefficient_microvolt_per_K": {"300 K": [-526, -330, -148, -40], "600 K": [-617, -419, -227, -79], "900 K": [-671, -473, -279, -113]}, "seebeck_coefficient_with_scattering_by_density_of_states_microvolt_per_K": {"300 K": [-477, -282, -112, -22], "600 K": [-568, -371, -183, -47], "900 K": [-620, -422, -229, -72]}, "seebeck_coefficient_by_axis_microvolt_per_K": {"a": {"300 K": [-526, -330, -149, -40], "600 K": [-617, -420, -228, -79], "900 K": [-672, -474, -280, -114]}, "c": {"300 K": [-526, -329, -148, -40], "600 K": [-616, -418, -226, -78], "900 K": [-670, -472, -277, -110]}}, "conductivity_over_relaxation_time_1e18_per_ohm_m_s": {"300 K": [0.051, 0.51, 5.0, 47], "600 K": [0.05, 0.5, 4.9, 46], "900 K": [0.048, 0.48, 4.8, 46]}, "conductivity_over_relaxation_time_by_axis_1e18_per_ohm_m_s": {"a": {"300 K": [0.051, 0.51, 5.0, 47], "600 K": [0.05, 0.5, 4.9, 47], "900 K": [0.049, 0.49, 4.8, 46]}, "c": {"300 K": [0.051, 0.51, 5.0, 46], "600 K": [0.049, 0.49, 4.9, 45], "900 K": [0.048, 0.48, 4.7, 45]}}, "fermi_level_above_the_conduction_band_bottom_eV": {"300 K": [-0.09, -0.03, 0.05, 0.27], "600 K": [-0.24, -0.12, 0.01, 0.26], "900 K": [-0.41, -0.23, -0.04, 0.24]}, "conductivity_mass_in_electron_masses": {"300 K": [0.55, 0.56, 0.56, 0.6], "600 K": [0.57, 0.57, 0.57, 0.61], "900 K": [0.58, 0.58, 0.59, 0.62]}, "seebeck_mass_in_electron_masses": {"300 K": [1.3, 1.3, 1.3, 1.3], "600 K": [1.3, 1.3, 1.3, 1.4], "900 K": [1.3, 1.3, 1.3, 1.4]}, "highest_power_factor_over_relaxation_time_1e10_W_per_m_K2_s": {"300 K": 11, "600 K": 31, "900 K": 58}, "doping_at_that_power_factor_per_cm3": {"300 K": 1e+20, "600 K": 4e+20, "900 K": 8e+20}, "seebeck_coefficient_at_that_power_factor_microvolt_per_K": {"300 K": -133, "600 K": -130, "900 K": -124}, "gap_of_these_bands_eV": 2.2}, "structure": {"cell": {"a": 3.889, "c": 21.106}, "sites": [["Sr", "6c", 0, 0, 0.2698], ["N", "3a", 0, 0, 0], ["Cl", "3b", 0, 0, 0.5]], "relaxed_in": "r²SCAN", "starting_structure": "a measured one from the Crystallography Open Database"}, "ground_state": {"method": "r²SCAN", "program": "dft", "energy_above_hull_meV_per_atom": 0, "magnetic_order": "none"}, "notes_on_the_results": {"notes": ["The bands have a gap of 2.20 eV, against a gap of 2.21 eV without spin–orbit coupling.", "Within 0.3 eV of their bottom, the conduction bands have minima at the zone-boundary point k = (0, 0.5, 1) (3 valleys). Here k is in the reciprocal axes of the conventional cell. Valleys with a barrier of under 15 meV between them count as one."]}, "run_times": {"this_property": ["r²SCAN+SOC single point with band energies, 3 runs (4 atoms, 108 k-points): from 12 s (bands at 58 k-points) to 13 s (bands at 39 k-points) on 4 vCPUs (AMD EPYC), summing to 38 s.", "BoltzTraP2, band interpolation and Boltzmann transport (4 atoms, 4 bands, 139 irreducible k-points): 5 s on 4 vCPUs (AMD EPYC).", "BoltzTraP2, band interpolation and search for valleys (4 atoms, 4 bands, 139 irreducible k-points): 3 s on 4 vCPUs (AMD EPYC).", "Together these used 3.1 vCPU-minutes."]}}